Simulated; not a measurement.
{"formula": "La2Si2O7", "space_group": "P1", "property": "band gap", "method": {"name": "HSE06, without phonons or spin–orbit coupling, but for the values that name the coupling", "program": "dft"}, "notes": ["Coordinates of k are in the reciprocal axes of the conventional cell."], "caution": "The crystal's structure or ground state is in some doubt; see the notes after the results.", "values": {"band_gap_eV": 6.16, "gap_type": "indirect, but nearly direct", "valence_top_at": "zone-boundary point k = (0.5, 0.5, 0)", "conduction_bottom_at": "Γ", "least_direct_gap_eV": 6.18, "least_direct_gap_at": "zone-boundary point k = (0.5, 0, 0)", "band_gap_with_spin_orbit_eV": 6.16}, "structure": {"cell": {"a": 6.768, "b": 6.952, "c": 6.988, "alpha": 63.68, "beta": 88.03, "gamma": 88.82}, "sites": [["La", "1a", 0, 0, 0], ["La", "1a", 0.0624, 0.5271, 0.481], ["La", "1a", 0.3081, 0.003, 0.4921], ["La", "1a", 0.5745, 0.4412, 0.8538], ["Si", "1a", 0.1111, 0.4818, 0.9661], ["Si", "1a", 0.4614, 0.8725, 0.0539], ["Si", "1a", 0.5766, 0.4371, 0.3561], ["Si", "1a", 0.8082, 0.0183, 0.497], ["O", "1a", 0.0267, 0.6077, 0.0987], ["O", "1a", 0.2397, 0.6227, 0.7421], ["O", "1a", 0.2565, 0.2794, 0.0967], ["O", "1a", 0.3138, 0.9631, 0.857], ["O", "1a", 0.3205, 0.8202, 0.2652], ["O", "1a", 0.3667, 0.3552, 0.4779], ["O", "1a", 0.5556, 0.6257, 0.107], ["O", "1a", 0.6385, 0.0407, 0.01], ["O", "1a", 0.6437, 0.8488, 0.6441], ["O", "1a", 0.6755, 0.2317, 0.3233], ["O", "1a", 0.7085, 0.5079, 0.4982], ["O", "1a", 0.9316, 0.3906, 0.874], ["O", "1a", 0.9541, 0.9165, 0.3747], ["O", "1a", 0.9636, 0.1155, 0.6073]], "relaxed_in": "r²SCAN", "starting_structure": "a guess, made by putting other elements into another crystal's structure, and relaxing or resizing it with learned potentials"}, "ground_state": {"method": "r²SCAN", "program": "dft", "energy_above_hull_meV_per_atom": 18, "band_gap_eV": 4.99, "magnetic_order": "none"}, "notes_on_the_results": {"notes": ["Spin–orbit coupling doesn't change the gap in r²SCAN on this structure, and so is taken not to change HSE06's.", "The remaining notes are on the crystal's structure and ground state.", "The crystal lies 18 meV per atom above another structure of this formula, in space group P4_1."], "on_the_method": {"known_error": "In our tests on 19 crystals other than halides to which it gave over 6 eV, HSE06 missed the measured gap, mostly an edge of absorption, by 0.65 eV on average, and was usually too narrow."}}, "run_times": {"this_property": ["HSE06 single point with band energies (22 atoms, 3×3×3 k-mesh, bands at 7 k-points): 34 s on 16 vCPUs (AMD EPYC).", "r²SCAN+SOC single point with band energies (22 atoms, 36 k-points, with a search for the band edges over many further k-points): 1.7 min on 16 vCPUs (AMD EPYC).", "Together these used 36 vCPU-minutes.", "Of these, the runs added for a study of the band edges with spin–orbit coupling (methods run: r²SCAN+SOC) used 27 vCPU-minutes.", "A calculation may also rest on runs that weren't added for it."]}}